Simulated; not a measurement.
{"material": "amorphous Ge₁₅In₁₃Se₇₂", "family": "selector and phase-change alloys", "design": {"base": "Se", "second": "In", "second_percent": 13, "third": "Ge", "third_percent": 15, "fourth": null, "fourth_percent": 0}, "nominal_atomic_percent": {"Ge": 15.0, "In": 13.0, "Se": 72.0}, "method": "One cell of this glass, which learned potentials quenched from the melt and DFT then relaxed. One cell's values scatter about the glass's. The melts were cooled under a load, which was chosen to bring six trial glasses near their measured densities. So fast a quench leaves more disorder than a real glass has, and the composition may really crystallise or unmix. VASP then calculated the cells in r²SCAN+rVV10 at one k-point, without spin. A cell counts as relaxed if no force is over 0.15 eV/Å. A learned potential proposes how the ions follow a strain or a field, and directions in which it slides are pinned. That can leave one cell's modulus a fifth too high. The moduli are Voigt's averages, an upper bound. Neighbours are counted within 0.4 Å of the sum of their covalent radii but not across four-membered rings, and their means are over the atoms. The mean bond length averages each kind of bond's median. The formation energy is from the elements' crystals and molecules, whose runs had their own cutoff and k-meshes, with no correction. The electrons' responses are plain r²SCAN's. The spectrum is of independent electrons on a finer mesh, with the empty bands raised by HSE06's shift. Tauc's line is fitted where α is 100,000 to 400,000 per cm. The index is at 1550 nm, from that spectrum alone. The index leaves out the defects' absorption, below the Tauc gap or under 0.25 eV in r²SCAN. A nearly gapless cell's index can be a fifth from the others'.", "check_against_measurements": {"summary": "Against measurements on chalcogenide films and glasses, this method's mean error, and its root-mean-square error in a change, were: density 3% low and 4% (32 cases, and 1 with no value); Young's modulus 14% low and 20% (32 cases); index 7% high and 11% (18 cases); dielectric constant κ 4% high and 24% (8 cases, and 2 with no value); Tauc gap 22% low and 29% (27 cases). Over amorphous materials of all sorts, they were 1% high and 2% for 50 bond lengths, and 1% high and 13% for 53 coordination numbers. Between like materials the Tauc gap did no better than predicting no change. There were too few cases to judge dielectric constant κ. No formation energy or thermal conductivity was compared.", "properties": {"density": {"bar": "met", "least_change_taken_as_resolved": "10%"}, "Young's modulus": {"bar": "missed, with an error in a change of 20%, against a bar of 13% and 44% for predicting no change", "least_change_taken_as_resolved": "22%"}, "refractive index": {"bar": "missed, with an error in a change of 11%, against a bar of 3.5% and 22% for predicting no change", "least_change_taken_as_resolved": "13%"}, "mean bond length": {"bar": "missed, with an error in a change of 2.7% among films, against a bar of 2% and 22% for predicting no change", "least_change_taken_as_resolved": "4%"}, "mean coordination number": {"bar": "missed, with an error in a change of 13% (15% among films), against a bar of 10% and 69% for predicting no change", "least_change_taken_as_resolved": "17%"}}, "failed": {"Tauc gap, between like materials": "an error in a change of 29%, against a bar of 9% and 24% for predicting no change"}}, "atoms_in_the_cell": {"Ge": 15, "In": 14, "Se": 74}, "density_g_per_cm3": 4.719, "youngs_modulus_gpa": 20.763, "mean_coordination": 2.777, "mean_bond_length_angstrom": 2.497, "formation_energy_ev_per_atom": -0.25, "bulk_modulus_gpa": 15.707, "shear_modulus_gpa": 8.112, "failures": [], "structure_from_the_learned_potential": {"cubic_cell_side_angstrom": 14.416, "positions_angstrom": {"Ge": [[9.134, 7.287, 10.044], [10.87, 9.006, 2.295], [8.958, 0.837, 5.901], [8.364, 12.445, 7.102], [4.541, 3.71, 10.866], [0.711, 4.706, 1.066], [6.319, 7.723, 12.285], [1.993, 13.487, 3.674], [10.03, 0.092, 0.39], [4.644, 9.112, 0.995], [1.733, 9.247, 0.293], [13.977, 13.685, 10.352], [3.057, 10.41, 8.147], [14.107, 1.446, 7.331], [10.487, 3.514, 0.422]], "In": [[1.442, 4.209, 8.559], [4.962, 1.5, 4.067], [1.489, 7.689, 6.292], [6.863, 10.204, 9.587], [6.295, 14.184, 1.409], [7.551, 8.032, 2.208], [10.224, 3.766, 11.039], [2.973, 2.327, 0.987], [9.737, 9.721, 5.361], [0.059, 4.001, 4.784], [5.604, 1.144, 12.542], [2.177, 1.129, 11.158], [10.757, 6.978, 14.048], [14.076, 10.864, 5.389]], "Se": [[13.947, 1.321, 11.477], [13.682, 5.401, 2.821], [1.786, 12.984, 10.499], [2.213, 3.874, 11.26], [12.579, 4.975, 6.617], [1.942, 1.683, 7.952], [2.978, 4.867, 1.599], [11.779, 4.374, 13.057], [5.572, 13.397, 3.754], [10.492, 9.139, 10.742], [5.99, 6.091, 3.02], [14.152, 12.922, 3.813], [2.996, 12.57, 1.721], [8.882, 13.982, 2.539], [4.496, 7.153, 10.783], [9.724, 12.65, 13.4], [2.046, 5.109, 6.117], [5.14, 2.857, 6.253], [6.154, 10.241, 2.36], [13.555, 1.612, 5.093], [11.323, 8.871, 7.193], [7.582, 7.977, 8.442], [11.146, 10.991, 3.509], [1.71, 7.548, 13.074], [5.68, 2.315, 1.684], [0.98, 6.35, 9.954], [12.054, 12.032, 13.249], [6.996, 14.409, 6.953], [4.731, 1.445, 10.026], [12.05, 7.981, 11.987], [1.313, 9.961, 9.755], [12.683, 8.008, 1.251], [5.62, 7.092, 0.064], [12.409, 11.948, 10.944], [9.424, 5.376, 1.262], [3.414, 12.573, 5.351], [12.431, 10.919, 7.438], [8.976, 1.06, 9.494], [11.791, 2.378, 2.045], [7.429, 10.736, 5.8], [14.379, 8.505, 4.467], [8.878, 1.985, 14.035], [5.341, 5.437, 9.433], [4.804, 11.702, 8.979], [14.367, 10.759, 0.771], [12.32, 0.55, 0.662], [1.69, 12.022, 6.953], [6.85, 9.971, 12.209], [8.223, 6.298, 12.028], [2.762, 8.487, 2.286], [9.275, 9.123, 0.482], [7.813, 2.765, 10.619], [8.565, 1.643, 3.665], [13.07, 3.458, 8.402], [3.233, 0.513, 13.521], [6.148, 6.335, 5.331], [1.177, 12.712, 0.25], [10.344, 13.362, 6.065], [5.645, 3.726, 12.942], [2.329, 1.47, 3.56], [6.999, 4.271, 6.019], [10.629, 4.213, 5.475], [3.809, 8.607, 6.903], [9.729, 2.699, 7.207], [11.083, 1.349, 10.524], [8.852, 11.877, 9.311], [0.421, 2.554, 0.23], [10.514, 5.585, 9.214], [6.792, 13.468, 13.43], [13.063, 13.927, 8.117], [0.14, 8.176, 8.701], [3.611, 10.286, 13.627], [0.021, 6.039, 13.549], [9.655, 7.568, 3.845]]}}, "structure_relaxed_by_dft": {"cubic_cell_side_angstrom": 14.431, "positions_angstrom": {"Ge": [[9.237, 7.272, 10.125], [10.836, 8.91, 2.233], [9.16, 0.838, 5.78], [8.563, 12.487, 7.088], [4.607, 3.672, 10.804], [0.635, 4.804, 1.013], [6.368, 7.762, 12.306], [2.008, 13.568, 3.722], [9.983, 14.396, 0.312], [4.692, 9.214, 0.982], [1.758, 9.331, 0.357], [13.942, 13.779, 10.33], [3.106, 10.443, 8.147], [14.13, 1.42, 7.326], [10.42, 3.352, 0.426]], "In": [[1.524, 4.254, 8.474], [5.014, 1.58, 4.112], [1.525, 7.705, 6.269], [6.972, 10.244, 9.51], [6.218, 14.201, 1.435], [7.501, 8.039, 2.259], [10.434, 3.648, 10.964], [2.905, 2.411, 1.078], [9.84, 9.67, 5.358], [0.097, 4.01, 4.724], [5.35, 0.954, 12.571], [2.076, 1.273, 10.958], [10.458, 6.736, 14.071], [14.177, 10.889, 5.474]], "Se": [[13.775, 1.573, 11.124], [13.554, 5.407, 2.77], [1.725, 13.118, 10.635], [2.297, 3.946, 11.253], [12.751, 4.941, 6.697], [1.984, 1.68, 7.924], [2.897, 5.001, 1.533], [11.739, 4.344, 13.113], [5.605, 13.476, 3.835], [10.671, 9.111, 10.791], [5.894, 6.149, 3.058], [14.182, 12.963, 3.857], [3.012, 12.737, 1.717], [8.84, 13.97, 2.475], [4.573, 7.121, 10.8], [9.673, 12.494, 13.394], [2.135, 5.134, 6.013], [5.24, 2.907, 6.338], [6.226, 10.345, 2.328], [13.524, 1.627, 5.098], [11.38, 8.783, 7.237], [7.723, 7.958, 8.48], [11.185, 10.902, 3.421], [1.691, 7.652, 13.102], [5.635, 2.35, 1.65], [1.002, 6.364, 9.886], [12.019, 11.962, 13.291], [7.25, 0.071, 6.994], [4.784, 1.402, 9.981], [12.043, 8.121, 12.352], [1.431, 9.919, 9.804], [12.617, 7.799, 1.134], [5.615, 7.149, 0.05], [12.461, 11.988, 10.994], [9.306, 5.119, 1.404], [3.435, 12.654, 5.397], [12.442, 10.88, 7.46], [8.474, 0.943, 10.051], [11.752, 2.152, 1.972], [7.545, 10.76, 5.871], [14.417, 8.553, 4.449], [8.872, 1.858, 13.864], [5.454, 5.445, 9.425], [4.875, 11.729, 8.981], [14.401, 10.816, 0.926], [12.288, 0.331, 0.545], [1.703, 12.08, 7.019], [6.99, 9.98, 12.154], [8.277, 6.263, 12.088], [2.841, 8.597, 2.332], [9.226, 9.022, 0.443], [7.806, 3.061, 10.633], [8.583, 1.636, 3.593], [13.162, 3.375, 8.519], [2.94, 0.693, 13.481], [6.013, 6.443, 5.367], [1.141, 12.762, 0.276], [10.504, 13.343, 5.917], [5.811, 3.566, 12.876], [2.332, 1.566, 3.652], [7.008, 4.445, 6.086], [10.629, 4.324, 5.639], [3.853, 8.644, 6.885], [9.737, 2.774, 7.11], [10.734, 1.039, 10.651], [8.987, 11.957, 9.326], [0.295, 2.622, 0.315], [10.654, 5.6, 9.268], [6.605, 13.349, 13.478], [13.098, 13.89, 8.079], [0.165, 8.255, 8.698], [3.598, 10.37, 13.639], [14.426, 6.098, 13.442], [9.657, 7.494, 3.84]]}}, "run_times": ["melt and quench on a learned NEP in LAMMPS, and an anneal on PET-MAD-S 1.6, 6 runs (97 to 103 atoms): 1,234 to 1,357 s each on 4 vCPUs (AMD EPYC).", "r²SCAN+rVV10 relaxation in VASP, 6 runs (97 to 103 atoms): 595 to 1,963 s each on 16 vCPUs (AMD EPYC, Intel Xeon).", "r²SCAN response to a field in VASP, with no result, 2 runs: 77 to 110 s each on 16 vCPUs (Intel Xeon).", "r²SCAN+rVV10 elastic constants in VASP, 6 runs (97 to 103 atoms): 731 to 981 s each on 16 vCPUs (AMD EPYC, Intel Xeon).", "HSE06 levels in VASP, 4 runs (97 to 103 atoms): 191 to 1,259 s each on 16 vCPUs (Intel Xeon).", "r²SCAN optical spectrum in VASP, 4 runs (97 to 103 atoms): 406 to 768 s each on 16 vCPUs (AMD EPYC, Intel Xeon).", "r²SCAN response to a field in VASP, 2 runs (97 to 103 atoms): 900 to 2,463 s each on 16 vCPUs (AMD EPYC, Intel Xeon).", "r²SCAN+rVV10 force constants in VASP, 2 runs (97 to 103 atoms): 689 to 1,035 s each on 16 vCPUs (AMD EPYC)."]}